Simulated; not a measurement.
{"formula": "Ca2ZrSe4", "space_group": "Pbam", "property": "infrared spectrum", "method": {"name": "r²SCAN+rVV10, from the harmonic vibrations at Γ and the Born charges, with the response to a field in r²SCAN", "program": "dft", "known_error": "In our tests of r²SCAN on 200 measured infrared and Raman lines of 41 crystals, half of the frequencies were within 1.6% and nine in ten within 7%, soft ones worst, but no intensity was compared with a measurement."}, "notes": ["By symmetry, the optical modes are 6Ag + 6B1g + 3B2g + 3B3g, seen in Raman spectra alone; 3B1u + 7B2u + 7B3u, seen in infrared spectra alone; and 4Au, seen in neither.", "Only a few kinds of bond are examined in naming a mode's motion, so it may also stretch others.", "The lines are at their harmonic, transverse frequencies. Stability away from Γ wasn't calculated. Intensities are areas, averaged over directions and for a mole of the formula as it's written. A relative one has the largest as 100, and is null where symmetry forbids the line. Brackets give the direction of the field that is absorbed. Only the main shares of the kinetic energy are given.", "The remaining notes are on the crystal's structure and ground state.", "The gap in r²SCAN+rVV10 is typically 20 to 30% too narrow, by our tests."], "structure": {"cell": {"a": 7.302, "b": 12.232, "c": 4.029}, "sites": [["Ca", "4g", 0.0992, 0.3171, 0], ["Zr", "2b", 0, 0, 0.5], ["Se", "4g", 0.2413, 0.046, 0], ["Se", "4h", 0.118, 0.794, 0.5]], "relaxed_in": "r²SCAN+rVV10", "starting_structure": "a calculated one from the Alexandria database"}, "values": {"infrared_active_lines": 17, "strongest_line_cm-1": 188, "its_intensity_km_per_mol": 725, "total_intensity_km_per_mol": 3137, "highest_polar_longitudinal_frequency_cm-1": 270, "lines": [{"frequency_cm-1": 27, "symmetry": "Au", "relative_intensity": null, "raman_active": false, "kinetic_energy": "Zr 85%"}, {"frequency_cm-1": 35, "symmetry": "B1u (∥ c)", "relative_intensity": 65, "raman_active": false, "kinetic_energy": "Zr 72%, Se 18%", "motion": "stretches Zr–Se"}, {"frequency_cm-1": 57, "symmetry": "B2u (∥ b)", "relative_intensity": 0, "raman_active": false, "kinetic_energy": "Se 63%, Zr 30%"}, {"frequency_cm-1": 61, "symmetry": "Ag", "relative_intensity": null, "raman_active": true, "kinetic_energy": "Se 71%, Ca 29%"}, {"frequency_cm-1": 67, "symmetry": "B2g", "relative_intensity": null, "raman_active": true, "kinetic_energy": "Se 63%, Ca 37%"}, {"frequency_cm-1": 71, "symmetry": "B3u (∥ a)", "relative_intensity": 4, "raman_active": false, "kinetic_energy": "Se 67%, Ca 25%"}, {"frequency_cm-1": 82, "symmetry": "B1g", "relative_intensity": null, "raman_active": true, "kinetic_energy": "Se 75%, Ca 25%"}, {"frequency_cm-1": 87, "symmetry": "B3u (∥ a)", "relative_intensity": 0, "raman_active": false, "kinetic_energy": "Se 47%, Zr 38%"}, {"frequency_cm-1": 92, "symmetry": "Au", "relative_intensity": null, "raman_active": false, "kinetic_energy": "Se 85%", "motion": "stretches Zr–Se"}, {"frequency_cm-1": 97, "symmetry": "B2u (∥ b)", "relative_intensity": 7, "raman_active": false, "kinetic_energy": "Ca 47%, Se 39%"}, {"frequency_cm-1": 104, "symmetry": "B3u (∥ a)", "relative_intensity": 3, "raman_active": false, "kinetic_energy": "Se 69%, Ca 27%"}, {"frequency_cm-1": 106, "symmetry": "B1u (∥ c)", "relative_intensity": 77, "raman_active": false, "kinetic_energy": "Se 81%", "motion": "stretches Zr–Se"}, {"frequency_cm-1": 111, "symmetry": "Ag", "relative_intensity": null, "raman_active": true, "kinetic_energy": "Se 89%"}, {"frequency_cm-1": 131, "symmetry": "B3g", "relative_intensity": null, "raman_active": true, "kinetic_energy": "Se 99%", "motion": "stretches Zr–Se"}, {"frequency_cm-1": 132, "symmetry": "B2u (∥ b)", "relative_intensity": 32, "raman_active": false, "kinetic_energy": "Se 68%, Ca 16%, Zr 16%"}, {"frequency_cm-1": 132, "symmetry": "B2g", "relative_intensity": null, "raman_active": true, "kinetic_energy": "Se 100%", "motion": "stretches Zr–Se"}, {"frequency_cm-1": 133, "symmetry": "Ag", "relative_intensity": null, "raman_active": true, "kinetic_energy": "Ca 91%"}, {"frequency_cm-1": 136, "symmetry": "B1g", "relative_intensity": null, "raman_active": true, "kinetic_energy": "Se 65%, Ca 35%"}, {"frequency_cm-1": 140, "symmetry": "Au", "relative_intensity": null, "raman_active": false, "kinetic_energy": "Se 99%"}, {"frequency_cm-1": 143, "symmetry": "B3g", "relative_intensity": null, "raman_active": true, "kinetic_energy": "Se 100%"}, {"frequency_cm-1": 151, "symmetry": "B3u (∥ a)", "relative_intensity": 0, "raman_active": false, "kinetic_energy": "Se 56%, Ca 37%"}, {"frequency_cm-1": 161, "symmetry": "Ag", "relative_intensity": null, "raman_active": true, "kinetic_energy": "Se 98%"}, {"frequency_cm-1": 172, "symmetry": "B3g", "relative_intensity": null, "raman_active": true, "kinetic_energy": "Ca 99%"}, {"frequency_cm-1": 173, "symmetry": "Au", "relative_intensity": null, "raman_active": false, "kinetic_energy": "Ca 100%"}, {"frequency_cm-1": 173, "symmetry": "B1g", "relative_intensity": null, "raman_active": true, "kinetic_energy": "Se 96%"}, {"frequency_cm-1": 178, "symmetry": "B2u (∥ b)", "relative_intensity": 9, "raman_active": false, "kinetic_energy": "Se 77%, Ca 23%"}, {"frequency_cm-1": 186, "symmetry": "B1g", "relative_intensity": null, "raman_active": true, "kinetic_energy": "Se 96%"}, {"frequency_cm-1": 187, "symmetry": "B2u (∥ b)", "relative_intensity": 0, "raman_active": false, "kinetic_energy": "Zr 46%, Se 36%, Ca 18%", "motion": "stretches Zr–Se"}, {"frequency_cm-1": 188, "symmetry": "B3u (∥ a)", "relative_intensity": 100, "raman_active": false, "kinetic_energy": "Zr 45%, Se 36%, Ca 19%", "motion": "stretches Zr–Se"}, {"frequency_cm-1": 194, "symmetry": "Ag", "relative_intensity": null, "raman_active": true, "kinetic_energy": "Se 84%, Ca 16%"}, {"frequency_cm-1": 195, "symmetry": "B2u (∥ b)", "relative_intensity": 78, "raman_active": false, "kinetic_energy": "Se 44%, Zr 43%", "motion": "stretches Zr–Se"}, {"frequency_cm-1": 202, "symmetry": "B1g", "relative_intensity": null, "raman_active": true, "kinetic_energy": "Ca 52%, Se 48%"}, {"frequency_cm-1": 210, "symmetry": "Ag", "relative_intensity": null, "raman_active": true, "kinetic_energy": "Ca 50%, Se 50%"}, {"frequency_cm-1": 211, "symmetry": "B3u (∥ a)", "relative_intensity": 11, "raman_active": false, "kinetic_energy": "Ca 56%, Zr 23%, Se 22%"}, {"frequency_cm-1": 214, "symmetry": "B1u (∥ c)", "relative_intensity": 44, "raman_active": false, "kinetic_energy": "Ca 64%, Se 36%"}, {"frequency_cm-1": 215, "symmetry": "B2g", "relative_intensity": null, "raman_active": true, "kinetic_energy": "Ca 63%, Se 37%"}, {"frequency_cm-1": 235, "symmetry": "B1g", "relative_intensity": null, "raman_active": true, "kinetic_energy": "Ca 80%, Se 20%"}, {"frequency_cm-1": 249, "symmetry": "B3u (∥ a)", "relative_intensity": 0, "raman_active": false, "kinetic_energy": "Zr 57%, Se 38%", "motion": "stretches Zr–Se"}, {"frequency_cm-1": 257, "symmetry": "B2u (∥ b)", "relative_intensity": 0, "raman_active": false, "kinetic_energy": "Ca 61%, Zr 32%", "motion": "stretches Zr–Se"}]}, "ground_state": {"method": "r²SCAN+rVV10", "program": "dft", "energy_above_hull_meV_per_atom": 53, "magnetic_order": "none"}, "notes_on_the_results": {"notes": ["The Born charges, as means over directions and each element's atoms, are 2.50 for Ca, 5.52 for Zr and −2.63 for Se. A line's dipole needn't follow from the mean Born charges, since their principal values run from 2.12 to 3.25 for Ca, from 3.50 to 7.77 for Zr and from −3.79 to −1.76 for Se."]}, "run_times": {"this_property": ["r²SCAN+rVV10 finite-difference Γ-point phonons with their ground state, 2 runs (14 atoms): 2.7 min (72 k-points) and 6.7 min (240 k-points) on 16 vCPUs (Intel Xeon).", "r²SCAN DFPT permittivity and Born charges with their ground state (14 atoms, 72 k-points, further k-points of its own for the field's response): 98 s on 16 vCPUs (AMD EPYC).", "Together these used 2.9 vCPU-hours."]}}